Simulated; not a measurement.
{"material": "amorphous Ge₃₅Te₃₅Se₃₀", "nominal_atomic_percent": {"Ge": 35.0, "Se": 30.0, "Te": 35.0}, "how_its_cells_were_made": "A learned potential (a NEP) cooled 6 melts of about 100 atoms (starting temperature 1200 K) at 0.7 K/ps, under 0.3 GPa, and another, PET-MAD, annealed them. VASP, in r²SCAN+rVV10 without spin, then relaxed each glass's atoms and volume at 0 K. The melts were cooled under a load, which was chosen to bring six trial glasses near their measured densities. So fast a quench leaves more disorder than a real glass has, and the composition may really crystallise or unmix.", "cells": 6, "density": {"method": "The volume that VASP's r²SCAN+rVV10 gave after the learned potential's quench.", "known_error": "It was about 4% under the measured density in 32 chalcogenide glasses and films.", "g_per_cm3": 4.93}, "thermal_conductivity": {"method": "Calculated by the harmonic theory of Allen and Feldman, in r²SCAN+rVV10 without spin, by our plane-wave PAW DFT code. That relaxed each cell's atoms again at its volume, to 0.003 eV/Å, and found its force constants by perturbation theory, at 300 eV and Γ. They were interpolated to 4×4×4 wavevectors, with the long-ranged forces of the Born charges. Those forces are left out in cells 2 and 5, and the levels there are smeared by 0.05 eV. A mode's diffusivity sums its couplings to the others by the heat flux, and we gave that sum's delta function a Gaussian's standard deviation of 0.34 meV, which is four spacings of the lower half of the modes. The modes have Bose–Einstein statistics, and the structure is frozen at every temperature. Anharmonicity, the long free paths of sound waves, any electrons' heat and a film's interfaces are left out.", "known_error": "It usually reads low, and it failed its check on changes. For about 35 chalcogenide glasses and films at room temperature, it gave a median of about 0.75 of the measured value, and 0.6 to 1.15 for eight in ten. Most bulk selenides read about 0.7, as did Ge₂Sb₂Te₅, the best-measured film, while one laboratory's films and two Te-rich glasses mostly read high. It followed the changes among bulk Ge–Ga–Se glasses, but among like tellurides it did worse than assuming none. Other temperatures are unchecked, and many such glasses soften or crystallise below 600 K.", "numerical_tests": "In tests on about ten chalcogenide cells, another k-point moved the value at 300 K by up to 4%, and the recommended 500 eV by about 1% at most. Leaving out the Born charges' forces lowered it by 2 to 6%. VASP's force constants, with our own sum, gave 7% more in one cell. Twice the atoms moved GeSe₂'s by −1 ± 3%.", "at_300_k_w_per_m_k": 0.139, "its_standard_error_over_the_cells": 0.003, "by_cell_at_300_k_w_per_m_k": {"1": 0.134, "2": 0.135, "3": 0.147, "4": 0.131, "5": 0.143, "6": 0.142}, "thermal_diffusivity_at_300_k_mm2_per_s": 0.11, "by_temperature_w_per_m_k": {"100 K": 0.128, "150 K": 0.134, "200 K": 0.137, "250 K": 0.138, "300 K": 0.139, "400 K": 0.139, "500 K": 0.14, "600 K": 0.14}, "notes_on_the_results": {"cautions": ["Cell 2: Its response to a field was very uneven, or off by over 10% by the program's estimate, so it was run again without the field."]}}, "minimum_thermal_conductivity": {"method": "Cahill and Pohl's formula, for comparison, with the speeds of sound from Voigt's averages of VASP's r²SCAN+rVV10 elastic constants. For those a learned potential proposed how the ions follow a strain.", "known_error": "It reads high. For about 35 chalcogenides, the value at 300 K was a median 1.3 times the measured one, and 1.1 to 2.1 for eight in ten. Such cells' Young's moduli average about 14% under the measured ones, so the speeds are probably a little low.", "longitudinal_and_transverse_speeds_km_per_s": [2.36, 1.3], "at_300_k_w_per_m_k": 0.27, "at_high_temperature_w_per_m_k": 0.28}, "thermodynamics": {"method": "Our harmonic sums over the same r²SCAN+rVV10 modes of our DFT code, at constant volume.", "known_error": "They weren't checked against measurements. They leave out anharmonicity, expansion, the glass transition and the configurational entropy.", "heat_capacity_j_per_g_k": {"100 K": 0.196, "150 K": 0.228, "200 K": 0.243, "250 K": 0.25, "300 K": 0.255, "400 K": 0.26, "500 K": 0.262, "600 K": 0.263}, "vibrational_entropy_at_300_k_j_per_k_and_mole_of_atoms": 43.5, "zero_point_energy_mev_per_atom": 23.9}, "vibrations": {"method": "Our sums over the same harmonic r²SCAN+rVV10 modes and Allen–Feldman diffusivities of our DFT code, with the cells pooled. A participation ratio is 1 where all atoms share a mode's energy equally.", "known_error": "They weren't checked against measurements. In four cells of various glasses, VASP's wavenumbers agreed within about 5 cm⁻¹ (root mean square). So small a cell describes the lowest band poorly, and overstates a localised mode's participation ratio.", "columns": ["per cent of the modes", "their mean diffusivity in mm²/s", "per cent of the conductivity at 300 K", "their mean participation ratio at Γ", "per cent of the infrared intensity at Γ, by the Born charges of cells 1, 3, 4 and 6"], "by_wavenumber_per_cm": {"0 to 20": [2.3, 0.518, 11.5, 0.29, 0.3], "20 to 40": [9.2, 0.28, 24.3, 0.44, 1.5], "40 to 60": [12.6, 0.199, 23.7, 0.44, 3.5], "60 to 80": [13.5, 0.15, 19.0, 0.46, 4.9], "80 to 100": [11.1, 0.097, 10.0, 0.41, 5.4], "100 to 120": [6.4, 0.058, 3.4, 0.28, 4.7], "120 to 140": [4.8, 0.032, 1.4, 0.17, 7.1], "140 to 160": [6.2, 0.025, 1.4, 0.15, 6.1], "160 to 180": [5.2, 0.019, 0.9, 0.12, 5.4], "180 to 200": [4.6, 0.014, 0.6, 0.09, 9.0], "200 to 220": [5.0, 0.019, 0.8, 0.1, 10.1], "220 to 240": [6.0, 0.023, 1.2, 0.12, 14.6], "240 to 260": [4.2, 0.025, 0.9, 0.12, 10.2], "260 to 280": [4.0, 0.015, 0.5, 0.09, 9.2], "280 to 300": [3.9, 0.012, 0.4, 0.08, 6.6], "300 to 320": [0.8, 0.005, 0.0, 0.05, 1.5]}}, "dielectric_response": {"method": "Perturbation theory in r²SCAN+rVV10 by our DFT code, on one shifted k-point, with the ions' part from the harmonic modes at Γ. One soft mode can dominate that part in a cell, so these are medians over cells 1, 3, 4 and 6.", "known_error": "These weren't checked against measurements, and defect levels in a quenched cell's gap can inflate them. In 99 chalcogenide cells the electronic constant was a median 6% above that of a method in VASP, and the static one 9%. In cells 3, 4 and 6, the program warned that the k-points may be too few for this response.", "electronic_dielectric_constant": 11.0, "static_dielectric_constant": 19.3, "mean_born_charges_e": {"Ge": 2.22, "Se": -1.67, "Te": -0.78}}, "run_times": ["r²SCAN+rVV10 relaxation, perturbation theory with a field and Allen–Feldman sums in our DFT code, 5 runs (100 atoms): 1,059 to 1,346 s each on 16 vCPUs (AMD EPYC).", "r²SCAN+rVV10 relaxation, perturbation theory and Allen–Feldman sums in our DFT code, 2 runs (100 atoms): 1,024 to 1,035 s each on 16 vCPUs (AMD EPYC)."]}